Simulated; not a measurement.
{"material": "amorphous Si₃₆Al₂₈Sr₂₀B₁₆ oxide", "family": "silicate glasses and oxynitrides", "design": {"base": "Si", "second": "B", "second_percent": 16, "third": "Sr", "third_percent": 20, "fourth": "Al", "fourth_percent": 28, "nitrogen": 0}, "nominal_atomic_percent": {"Al": 10.85, "B": 6.2, "O": 61.24, "Si": 13.95, "Sr": 7.75}, "method": "One cell of this glass, which learned potentials quenched from the melt and DFT then relaxed. One cell's values scatter about the glass's. Springs kept the hot anions from pairing. So fast a quench leaves more disorder than a real glass has, and the composition may really crystallise or unmix. VASP then calculated the cells in r²SCAN+rVV10 at one k-point, without spin. A cell counts as relaxed if no force is over 0.15 eV/Å. A learned potential proposes how the ions follow a strain or a field, and directions in which it slides are pinned. That can leave one cell's modulus a fifth too high. The moduli are Voigt's averages, an upper bound. Neighbours are counted within 1.32 times the cation's usual distance to its three nearest anions, and their means are over the cations. The mean bond length averages each kind of bond's median. The formation energy is from the elements' crystals and molecules, whose runs had their own cutoff and k-meshes, with no correction. The electrons' responses are plain r²SCAN's. The spectrum is of independent electrons on a finer mesh, with the empty bands raised by HSE06's shift. Tauc's line is fitted where α is 30,000 to 200,000 per cm, and no gap is given where it ends well below the cells' lowest transitions. The index is at 633 nm, from ε∞ in a finite field, with that spectrum's dispersion.", "check_against_measurements": {"summary": "Against measurements on dense films and bulk glasses of oxides and oxynitrides, this method's mean error, and its root-mean-square error in a change, were: density 1% low and 5% (45 cases); Young's modulus 18% low and 21% (29 cases); index 1% high and 3% (34 cases); dielectric constant κ 3% low and 37% (76 cases); Tauc gap 13% low and 23% (31 cases, and 1 with no value). Over amorphous materials of all sorts, they were 1% high and 2% for 50 bond lengths, and 1% high and 13% for 53 coordination numbers. No formation energy or thermal conductivity was compared.", "properties": {"density": {"bar": "met", "least_change_taken_as_resolved": "12%"}, "Young's modulus": {"bar": "missed, with an error in a change of 21% (23% among films), against a bar of 11% and 64% for predicting no change", "least_change_taken_as_resolved": "26%"}, "refractive index": {"bar": "missed, with an error in a change of 4.1% among films, against a bar of 3.5% and 19% for predicting no change", "least_change_taken_as_resolved": "7%"}, "dielectric constant κ": {"bar": "missed, with an error in a change of 37% (45% among films), against a bar of 15% and 90% for predicting no change", "least_change_taken_as_resolved": "57%"}, "Tauc gap": {"bar": "missed, with an error in a change of 23%, against a bar of 9% and 39% for predicting no change", "least_change_taken_as_resolved": "26%"}, "mean bond length": {"bar": "missed, with an error in a change of 2.7% among films, against a bar of 2% and 22% for predicting no change", "least_change_taken_as_resolved": "4%"}, "mean coordination number": {"bar": "missed, with an error in a change of 13% (15% among films), against a bar of 10% and 69% for predicting no change", "least_change_taken_as_resolved": "17%"}}}, "atoms_in_the_cell": {"Al": 10, "B": 6, "O": 60, "Si": 14, "Sr": 8}, "density_g_per_cm3": 2.924, "youngs_modulus_gpa": 61.605, "mean_coordination": 4.421, "mean_bond_length_angstrom": 1.933, "formation_energy_ev_per_atom": -3.097, "bulk_modulus_gpa": 39.47, "shear_modulus_gpa": 24.843, "failures": [], "structure_from_the_learned_potential": {"cubic_cell_side_angstrom": 11.12, "positions_angstrom": {"Al": [[2.144, 1.279, 1.253], [0.264, 3.619, 0.657], [8.951, 6.762, 2.887], [3.974, 10.92, 10.34], [6.193, 6.558, 1.945], [6.211, 1.844, 0.053], [8.989, 9.82, 4.183], [6.519, 0.344, 4.425], [10.814, 10.529, 8.984], [2.757, 2.467, 6.149]], "B": [[0.481, 6.349, 1.791], [0.386, 7.925, 9.114], [0.222, 5.435, 9.688], [8.672, 10.47, 7.133], [4.978, 4.376, 0.788], [3.895, 1.68, 3.639]], "O": [[5.693, 7.361, 0.462], [1.636, 7.017, 1.441], [7.858, 6.292, 1.637], [10.996, 8.086, 7.721], [0.081, 9.053, 9.911], [10.168, 6.611, 5.786], [8.271, 8.224, 3.852], [9.083, 0.069, 0.982], [10.81, 6.692, 9.622], [0.889, 8.435, 5.256], [5.832, 7.463, 3.435], [4.187, 5.905, 5.527], [6.852, 7.697, 6.137], [7.768, 5.199, 9.078], [10.406, 0.751, 10.029], [7.282, 9.328, 1.007], [1.039, 2.461, 6.396], [3.247, 1.131, 7.181], [3.029, 8.816, 3.808], [1.584, 10.918, 4.587], [1.85, 7.651, 9.023], [9.546, 1.858, 6.677], [6.028, 3.475, 0.712], [1.509, 6.328, 6.681], [3.486, 1.488, 2.346], [8.928, 10.092, 5.858], [7.369, 2.824, 7.738], [3.283, 2.511, 4.499], [1.68, 2.678, 0.355], [7.904, 1.884, 10.592], [10.709, 1.524, 4.362], [7.264, 1.636, 5.28], [4.815, 1.335, 10.251], [8.714, 5.471, 3.994], [3.612, 10.277, 8.762], [4.914, 9.651, 11.075], [1.477, 5.14, 9.094], [0.37, 4.985, 1.765], [6.769, 8.63, 9.436], [9.335, 10.011, 8.191], [10.733, 4.451, 10.345], [8.353, 5.009, 6.607], [3.425, 3.817, 7.063], [2.958, 9.703, 6.394], [10.532, 7.152, 2.236], [4.935, 0.838, 4.003], [0.829, 0.584, 2.168], [2.628, 10.979, 0.335], [4.059, 4.505, 10.945], [10.388, 3.967, 5.306], [7.817, 10.856, 3.241], [3.755, 6.117, 8.158], [5.836, 4.83, 7.346], [1.08, 10.892, 7.998], [10.494, 10.115, 3.434], [6.156, 9.745, 4.801], [6.387, 0.645, 1.353], [7.576, 0.206, 7.377], [9.967, 2.589, 0.85], [4.967, 5.287, 1.879]], "Si": [[0.329, 7.403, 6.343], [9.374, 1.358, 11.091], [4.348, 5.145, 6.875], [2.157, 9.44, 4.98], [7.645, 10.809, 1.589], [10.736, 2.442, 5.717], [9.386, 5.211, 5.392], [2.612, 10.827, 7.593], [7.921, 1.695, 6.737], [6.709, 8.181, 4.627], [0.338, 0.293, 3.659], [7.33, 4.45, 7.752], [6.259, 8.744, 10.938], [2.161, 6.312, 8.152]], "Sr": [[3.43, 6.794, 10.887], [5.523, 9.407, 7.366], [8.318, 4.439, 0.109], [8.501, 7.411, 8.117], [3.068, 2.964, 9.412], [4.366, 10.194, 2.348], [0.345, 9.354, 1.169], [3.285, 6.33, 3.549]]}}, "structure_relaxed_by_dft": {"cubic_cell_side_angstrom": 11.07, "positions_angstrom": {"Al": [[2.147, 1.31, 1.288], [0.266, 3.675, 0.784], [8.963, 6.736, 2.783], [3.91, 10.833, 10.329], [6.144, 6.492, 1.918], [6.169, 1.824, 0.032], [8.976, 9.733, 4.162], [6.541, 0.36, 4.368], [10.763, 10.577, 8.955], [2.811, 2.39, 6.152]], "B": [[0.554, 6.416, 1.75], [0.356, 7.965, 9.071], [0.176, 5.49, 9.691], [8.624, 10.426, 7.09], [4.902, 4.362, 0.724], [3.9, 1.693, 3.634]], "O": [[5.704, 7.281, 0.408], [1.691, 7.099, 1.381], [7.81, 6.215, 1.616], [10.916, 8.133, 7.676], [0.08, 9.101, 9.865], [9.95, 6.528, 5.957], [8.25, 8.139, 3.816], [9.078, 0.084, 0.958], [10.715, 6.746, 9.595], [0.728, 8.347, 5.157], [5.795, 7.406, 3.394], [4.24, 5.737, 5.48], [6.803, 7.681, 6.102], [8.072, 5.136, 8.799], [10.426, 0.867, 10.0], [7.27, 9.28, 0.972], [1.109, 2.406, 6.529], [3.329, 0.952, 7.014], [2.983, 8.627, 3.824], [1.626, 10.797, 4.565], [1.812, 7.657, 8.957], [9.509, 1.832, 6.779], [5.962, 3.474, 0.611], [1.433, 6.316, 6.608], [3.531, 1.483, 2.33], [8.921, 9.974, 5.847], [7.214, 2.781, 7.663], [3.236, 2.518, 4.474], [1.661, 2.718, 0.426], [7.875, 1.893, 10.536], [10.709, 1.492, 4.497], [7.354, 1.643, 5.177], [4.755, 1.294, 10.211], [9.024, 5.382, 3.814], [3.546, 10.166, 8.758], [4.834, 9.57, 0.037], [1.387, 5.15, 9.028], [0.543, 5.04, 1.874], [6.672, 8.654, 9.364], [9.267, 10.078, 8.199], [10.69, 4.548, 10.452], [8.034, 4.777, 6.188], [3.513, 3.704, 7.096], [2.836, 9.472, 6.413], [10.496, 7.197, 2.072], [4.94, 0.868, 4.038], [0.832, 0.687, 2.232], [2.555, 10.937, 0.362], [3.976, 4.522, 10.837], [10.43, 3.946, 5.479], [7.826, 10.78, 3.21], [3.668, 6.108, 8.078], [5.804, 4.938, 7.562], [1.061, 10.896, 7.938], [10.466, 10.084, 3.418], [6.122, 9.7, 4.697], [6.379, 0.648, 1.348], [7.47, 0.174, 7.253], [9.899, 2.648, 0.905], [4.901, 5.241, 1.844]], "Si": [[0.212, 7.365, 6.318], [9.356, 1.411, 11.064], [4.354, 5.09, 6.896], [2.081, 9.276, 4.961], [7.64, 10.756, 1.563], [10.742, 2.404, 5.856], [9.344, 5.114, 5.328], [2.583, 10.689, 7.544], [7.876, 1.686, 6.69], [6.674, 8.126, 4.577], [0.357, 0.3, 3.703], [7.313, 4.411, 7.6], [6.207, 8.71, 10.888], [2.083, 6.312, 8.082]], "Sr": [[3.425, 6.831, 10.768], [5.47, 9.422, 7.285], [8.248, 4.435, 11.062], [8.451, 7.454, 8.089], [2.941, 2.932, 9.402], [4.336, 10.096, 2.458], [0.409, 9.403, 1.141], [3.185, 6.112, 3.53]]}}, "run_times": ["melt and quench on the learned potential PET-MAD-S 1.6 (with VASP's single points, to correct its pressure), 6 runs (98 to 103 atoms): 2,987 to 7,414 s each on 4 vCPUs (AMD EPYC, Intel Xeon).", "r²SCAN+rVV10 relaxation in VASP, 6 runs (98 to 103 atoms): 221 to 1,340 s each on 16 vCPUs (AMD EPYC, Intel Xeon).", "r²SCAN response to a field in VASP, 4 runs (98 to 103 atoms): 639 to 2,129 s each on 16 vCPUs (AMD EPYC, Intel Xeon).", "r²SCAN+rVV10 force constants in VASP, 4 runs (98 to 103 atoms): 621 to 1,193 s each on 16 vCPUs (AMD EPYC, Intel Xeon).", "r²SCAN+rVV10 elastic constants in VASP, 6 runs (98 to 103 atoms): 753 to 1,710 s each on 16 vCPUs (AMD EPYC, Intel Xeon).", "HSE06 levels in VASP, 4 runs (98 to 103 atoms): 121 to 258 s each on 16 vCPUs (AMD EPYC, Intel Xeon).", "r²SCAN optical spectrum in VASP, 4 runs (98 to 103 atoms): 548 to 666 s each on 16 vCPUs (AMD EPYC, Intel Xeon).", "r²SCAN response to a field in VASP (again, by damped steps, as the Born charges had missed their sum rule), 2 runs (101 to 103 atoms): 1,141 to 2,745 s each on 16 vCPUs (AMD EPYC, Intel Xeon)."]}